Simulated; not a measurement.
{"formula": "Sr2LaBiO6", "space_group": "P2_1/c", "property": "spin–orbit splittings at the band edges", "method": {"name": "r²SCAN with spin–orbit coupling", "program": "dft", "known_error": "In our tests on 11 semiconductors with no atom heavier than tellurium, r²SCAN's split-off energies were typically 5% under the measured ones (in Carrier and Wei, arXiv:cond-mat/0403409), while its gaps are usually too narrow, and its spin splittings have had only one test against measurement (Sakano et al., arXiv:1205.3005)."}, "notes": ["The bands, and so the gap, were made self-consistent with spin–orbit coupling, with no atom moved.", "The crystal has an inversion, which with time reversal keeps every level twofold, so no band's spins are split.", "Coordinates of k are in the reciprocal axes of the conventional cell.", "The remaining notes are on the crystal's structure and ground state.", "The gap in r²SCAN is typically 20 to 30% too narrow, by our tests."], "caution": "The crystal's structure or ground state is in some doubt; see the notes after the results.", "structure": {"cell": {"a": 5.987, "b": 6.183, "c": 10.443, "beta": 124.69}, "sites": [["Sr", "4e", 0.2626, 0.0492, 0.7485], ["La", "2a", 0, 0, 0], ["Bi", "2d", 0.5, 0, 0.5], ["O", "4e", 0.1605, 0.0466, 0.2674], ["O", "4e", 0.2679, 0.6881, 0.0521], ["O", "4e", 0.3796, 0.2183, 0.062]], "relaxed_in": "r²SCAN", "starting_structure": "a calculated one from the Materials Project"}, "values": {"r²SCAN_gap_without_the_coupling_eV": 2.51, "r²SCAN_gap_with_the_coupling_eV": 2.53, "valence_top_at": "zone-boundary point k = (0.5, 0, 0)", "conduction_bottom_at": "Γ", "valence_spin_splitting_meV": 0, "valence_spin_splitting_coefficient_α_eV_Å": 0, "conduction_spin_splitting_meV": 0, "conduction_spin_splitting_coefficient_α_eV_Å": 0}, "ground_state": {"method": "r²SCAN", "program": "dft", "energy_above_hull_meV_per_atom": 0, "magnetic_order": "none"}, "notes_on_the_results": {"notes": ["Without the coupling, neither edge is a threefold level that lies clear of the other bands, so no split-off energy is given.", "The remaining notes are on the crystal's structure and ground state.", "Learned potentials relaxed some other structures of this formula and put them higher, and DFT didn't calculate them, so one may still be lower."]}, "run_times": {"this_property": ["r²SCAN+SOC single point with band energies (20 atoms, 36 k-points, with a search for the band edges): 12 min on 16 vCPUs (AMD EPYC)."]}}